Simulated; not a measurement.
{"formula": "Tl2PaF7", "space_group": "C2/c", "property": "spin–orbit splittings at the band edges", "method": {"name": "r²SCAN with spin–orbit coupling", "program": "dft", "known_error": "In our tests on 11 semiconductors with no atom heavier than tellurium, r²SCAN's split-off energies were typically 5% under the measured ones (in Carrier and Wei, arXiv:cond-mat/0403409), while its gaps are usually too narrow, and its spin splittings have had only one test against measurement (Sakano et al., arXiv:1205.3005)."}, "notes": ["The bands, and so the gap, were made self-consistent with spin–orbit coupling, with no atom moved.", "The crystal has an inversion, which with time reversal keeps every level twofold, so no band's spins are split.", "Coordinates of k are in the reciprocal axes of the conventional cell.", "The remaining notes are on the crystal's structure and ground state.", "Few compounds of Pa have been made, so a missing competing phase is likelier than usual.", "Where empty 5f levels set the gap, that in r²SCAN can be far narrower than a hybrid functional's, and we haven't tested it against measurement.", "With spin–orbit coupling a gap in r²SCAN is usually too narrow, so it needn't be nearer the real one than the gap without."], "values": {"r²SCAN_gap_without_the_coupling_eV": 3.37, "r²SCAN_gap_with_the_coupling_eV": 3.19, "valence_top_at": "near k = (0.08, 0, 0.42)", "conduction_bottom_at": "near k = (0, 0.5, 0)", "valence_spin_splitting_meV": 0, "valence_spin_splitting_coefficient_α_eV_Å": 0, "conduction_spin_splitting_meV": 0, "conduction_spin_splitting_coefficient_α_eV_Å": 0}, "structure": {"cell": {"a": 14.181, "b": 6.98, "c": 8.171, "beta": 124.7}, "sites": [["Tl", "8f", 0.1706, 0.0077, 0.1021], ["Pa", "4e", 0, 0.4751, 0.25], ["F", "4e", 0, 0.1565, 0.25], ["F", "8f", 0.0718, 0.3717, 0.0777], ["F", "8f", 0.1098, 0.2856, 0.7915], ["F", "8f", 0.1711, 0.3819, 0.4861]], "relaxed_in": "r²SCAN", "starting_structure": "a calculated one from the Alexandria database"}, "ground_state": {"method": "r²SCAN", "program": "dft", "energy_above_hull_meV_per_atom": 0, "magnetic_order": "none"}, "notes_on_the_results": {"notes": ["Without the coupling, neither edge is a threefold level that lies clear of the other bands, so no split-off energy is given."]}, "run_times": {"this_property": ["r²SCAN+SOC single point with band energies (20 atoms, 30 k-points, with a search for the band edges over many further k-points): 27 s on 16 vCPUs (Intel Xeon)."]}}